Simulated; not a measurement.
{"series": "Ions by the loss of Cl from WCl2X, in the gas", "what_changes": "the ligand X", "about": "These values are gathered from the members' own records, and the series may have further members that aren't given here. A pair of members is compared in the methods that have both. The methods disagree on it if two put it in opposite orders, each by more than any stated margin, and it's otherwise too close to tell if one is within that margin. Signs are counted likewise. A percentage is null where the mean size is within the margin. Agreement between methods doesn't show that they're right.", "quantities": [{"quantity": "the threshold at 0 K of dissociative attachment, with the electron on what is lost, in eV", "methods_and_checks": ["A threshold is the least energy that an electron has to bring for the parts at rest, with no barrier or resonance calculated, and a negative one means that the step gives out energy. Single points in PySCF, in a triple-zeta basis with diffuse functions (quadruple zeta for CCSD(T)), on ωB97X-D3(BJ) structures, with a shared spin–orbit shift and, unless the value is vertical, zero-point energy. A member may never have been made. Each ion has the lowest form that any start reached. Other isomers weren't searched for, and may lie lower. Thresholds of attachment aren't checked against measurements."], "members": [{"member": "e⁻ + WHCl2 → WHCl + Cl⁻ (X = H)", "ωB97M-V": 0.94, "PBE0-D3(BJ)": 0.96, "r²SCAN-D4": 0.98, "B2GP-PLYP-D3(BJ)": 1.06, "CCSD(T)": 0.95}, {"member": "e⁻ + WFCl2 → WFCl + Cl⁻ (X = F)", "note": "The methods disagree on the spin of WFCl: the quintet is lower in PBE0-D3(BJ) and r²SCAN-D4, by up to 0.44 eV. The relaxed WFCl is taken as the triplet in every method. The methods disagree on the spin of WFCl: the singlet is lower in r²SCAN-D4, by up to 0.13 eV. The relaxed WFCl is taken as the triplet in every method. Its own record has more doubts.", "ωB97M-V": 0.48, "PBE0-D3(BJ)": 0.95, "r²SCAN-D4": 1.13, "B2GP-PLYP-D3(BJ)": 0.68, "CCSD(T)": 0.62}, {"member": "e⁻ + WCl3 → WCl2 + Cl⁻ (X = Cl)", "note": "The triplet of WCl2 lies too close to its quintet to be sure of its spin.", "ωB97M-V": 0.87, "PBE0-D3(BJ)": 0.92, "r²SCAN-D4": 0.95, "B2GP-PLYP-D3(BJ)": 0.99, "CCSD(T)": 0.85}, {"member": "e⁻ + WCl2Br → WClBr + Cl⁻ (X = Br)", "note": "The triplet of WClBr lies too close to its quintet to be sure of its spin.", "ωB97M-V": 0.86, "PBE0-D3(BJ)": 0.91, "r²SCAN-D4": 0.94, "B2GP-PLYP-D3(BJ)": 0.99, "CCSD(T)": 0.84}, {"member": "e⁻ + WCl2(NH2) → WCl(NH2) + Cl⁻ (X = NH2, amido)", "note": "The triplet of WCl(NH2) lies too close to its quintet to be sure of its spin.", "ωB97M-V": 1.06, "PBE0-D3(BJ)": 1.09, "r²SCAN-D4": 1.11, "B2GP-PLYP-D3(BJ)": 1.16, "CCSD(T)": 1.02}, {"member": "e⁻ + WCl2(OH) → WCl(OH) + Cl⁻ (X = OH, hydroxo)", "note": "The methods disagree on the spin of WCl(OH): the quintet is lower in PBE0-D3(BJ) and r²SCAN-D4, by up to 0.24 eV. The relaxed WCl(OH) is taken as the triplet in every method. The methods disagree on the spin of WCl(OH): the singlet is lower in r²SCAN-D4, by up to 0.13 eV. The relaxed WCl(OH) is taken as the triplet in every method.", "ωB97M-V": 0.53, "PBE0-D3(BJ)": 1.0, "r²SCAN-D4": 1.18, "B2GP-PLYP-D3(BJ)": 0.72, "CCSD(T)": 0.67}], "agreement": {"margin": 0.05, "all methods": {"on_each_member's_sign": {"agree": 6, "disagree": 0}, "on_each_pair's_order": {"agree": 3, "disagree": 7, "too_close_to_tell": 5}}, "PBE0-D3(BJ) against ωB97M-V": {"on_each_member's_sign": {"agree": 6, "disagree": 0}, "on_each_pair's_order": {"agree": 5, "disagree": 2, "too_close_to_tell": 8}, "mean_difference": 0.182, "mean_absolute_difference_as_percent_of_the_mean_size": 23.0, "mean_absolute_difference_in_changes_between_members_as_percent_of_their_mean_size": 86.2}, "r²SCAN-D4 against ωB97M-V": {"on_each_member's_sign": {"agree": 6, "disagree": 0}, "on_each_pair's_order": {"agree": 3, "disagree": 7, "too_close_to_tell": 5}, "mean_difference": 0.258, "mean_absolute_difference_as_percent_of_the_mean_size": 32.7, "mean_absolute_difference_in_changes_between_members_as_percent_of_their_mean_size": 117.1}, "B2GP-PLYP-D3(BJ) against ωB97M-V": {"on_each_member's_sign": {"agree": 6, "disagree": 0}, "on_each_pair's_order": {"agree": 13, "disagree": 0, "too_close_to_tell": 2}, "mean_difference": 0.143, "mean_absolute_difference_as_percent_of_the_mean_size": 18.1, "mean_absolute_difference_in_changes_between_members_as_percent_of_their_mean_size": 17.4}, "CCSD(T) against ωB97M-V": {"on_each_member's_sign": {"agree": 6, "disagree": 0}, "on_each_pair's_order": {"agree": 13, "disagree": 0, "too_close_to_tell": 2}, "mean_difference": 0.035, "mean_absolute_difference_as_percent_of_the_mean_size": 7.8, "mean_absolute_difference_in_changes_between_members_as_percent_of_their_mean_size": 34.1}}}, {"quantity": "the threshold at 0 K of dissociative ionisation, in eV", "methods_and_checks": ["A threshold is the least energy that an electron has to bring for the parts at rest, with no barrier or resonance calculated, and a negative one means that the step gives out energy. Single points in PySCF, in a triple-zeta basis with diffuse functions (quadruple zeta for CCSD(T)), on ωB97X-D3(BJ) structures, with a shared spin–orbit shift and, unless the value is vertical, zero-point energy. A member may never have been made. Each ion has the lowest form that any start reached. Other isomers weren't searched for, and may lie lower. The check that follows covers only the members that are marked as within it. On 16 measured thresholds of dissociative ionisation (of halomethanes, three hydrides and three carbonyls), ωB97M-V is off by a mean of 0.25 eV (2.1%), which passes the limit of 3% that was set beforehand, as do its trends."], "members": [{"member": "e⁻ + WHCl2 → WHCl⁺ + Cl + 2 e⁻ (X = H)", "ωB97M-V": 12.7, "PBE0-D3(BJ)": 12.7, "r²SCAN-D4": 12.73, "B2GP-PLYP-D3(BJ)": 12.68, "CCSD(T)": 12.65}, {"member": "e⁻ + WFCl2 → WFCl⁺ + Cl + 2 e⁻ (X = F)", "ωB97M-V": 12.55, "PBE0-D3(BJ)": 12.53, "r²SCAN-D4": 12.52, "B2GP-PLYP-D3(BJ)": 12.48, "CCSD(T)": 12.42}, {"member": "e⁻ + WCl3 → WCl2⁺ + Cl + 2 e⁻ (X = Cl)", "ωB97M-V": 12.5, "PBE0-D3(BJ)": 12.45, "r²SCAN-D4": 12.44, "B2GP-PLYP-D3(BJ)": 12.41, "CCSD(T)": 12.35}, {"member": "e⁻ + WCl2Br → WClBr⁺ + Cl + 2 e⁻ (X = Br)", "ωB97M-V": 12.43, "PBE0-D3(BJ)": 12.36, "r²SCAN-D4": 12.34, "B2GP-PLYP-D3(BJ)": 12.33, "CCSD(T)": 12.27}, {"member": "e⁻ + WCl2(NH2) → WCl(NH2)⁺ + Cl + 2 e⁻ (X = NH2, amido)", "ωB97M-V": 11.93, "PBE0-D3(BJ)": 11.89, "r²SCAN-D4": 11.88, "B2GP-PLYP-D3(BJ)": 11.89, "CCSD(T)": 11.86}, {"member": "e⁻ + WCl2(OH) → WCl(OH)⁺ + Cl + 2 e⁻ (X = OH, hydroxo)", "ωB97M-V": 11.84, "PBE0-D3(BJ)": 11.81, "r²SCAN-D4": 11.81, "B2GP-PLYP-D3(BJ)": 11.74, "CCSD(T)": 11.69}], "agreement": {"margin": 0.05, "all methods": {"on_each_member's_sign": {"agree": 6, "disagree": 0}, "on_each_pair's_order": {"agree": 14, "disagree": 0, "too_close_to_tell": 1}}, "PBE0-D3(BJ) against ωB97M-V": {"on_each_member's_sign": {"agree": 6, "disagree": 0}, "on_each_pair's_order": {"agree": 14, "disagree": 0, "too_close_to_tell": 1}, "mean_difference": -0.035, "mean_absolute_difference_as_percent_of_the_mean_size": 0.3, "mean_absolute_difference_in_changes_between_members_as_percent_of_their_mean_size": 7.2}, "r²SCAN-D4 against ωB97M-V": {"on_each_member's_sign": {"agree": 6, "disagree": 0}, "on_each_pair's_order": {"agree": 14, "disagree": 0, "too_close_to_tell": 1}, "mean_difference": -0.0383, "mean_absolute_difference_as_percent_of_the_mean_size": 0.4, "mean_absolute_difference_in_changes_between_members_as_percent_of_their_mean_size": 11.4}, "B2GP-PLYP-D3(BJ) against ωB97M-V": {"on_each_member's_sign": {"agree": 6, "disagree": 0}, "on_each_pair's_order": {"agree": 14, "disagree": 0, "too_close_to_tell": 1}, "mean_difference": -0.07, "mean_absolute_difference_as_percent_of_the_mean_size": 0.6, "mean_absolute_difference_in_changes_between_members_as_percent_of_their_mean_size": 9.6}, "CCSD(T) against ωB97M-V": {"on_each_member's_sign": {"agree": 6, "disagree": 0}, "on_each_pair's_order": {"agree": 14, "disagree": 0, "too_close_to_tell": 1}, "mean_difference": -0.118, "mean_absolute_difference_as_percent_of_the_mean_size": 1.0, "mean_absolute_difference_in_changes_between_members_as_percent_of_their_mean_size": 13.0}}}, {"quantity": "the threshold at 0 K of dissociative attachment, with the electron on what remains, in eV", "methods_and_checks": ["A threshold is the least energy that an electron has to bring for the parts at rest, with no barrier or resonance calculated, and a negative one means that the step gives out energy. Single points in PySCF, in a triple-zeta basis with diffuse functions (quadruple zeta for CCSD(T)), on ωB97X-D3(BJ) structures, with a shared spin–orbit shift and, unless the value is vertical, zero-point energy. A member may never have been made. Each ion has the lowest form that any start reached. Other isomers weren't searched for, and may lie lower. Thresholds of attachment aren't checked against measurements."], "members": [{"member": "e⁻ + WHCl2 → WHCl⁻ + Cl (X = H)", "ωB97M-V": 3.17, "PBE0-D3(BJ)": 3.06, "r²SCAN-D4": 3.16, "B2GP-PLYP-D3(BJ)": 3.24, "CCSD(T)": 3.01}, {"member": "e⁻ + WFCl2 → WFCl⁻ + Cl (X = F)", "note": "The methods disagree on the spin of WFCl⁻: the sextet is lower in r²SCAN-D4, by up to 0.02 eV. The relaxed WFCl⁻ is taken as the quartet in every method.", "ωB97M-V": 2.53, "PBE0-D3(BJ)": 2.84, "r²SCAN-D4": 3.06, "B2GP-PLYP-D3(BJ)": 2.65, "CCSD(T)": 2.5}, {"member": "e⁻ + WCl3 → WCl2⁻ + Cl (X = Cl)", "note": "The methods disagree on the spin of WCl2⁻: the sextet is lower in PBE0-D3(BJ) and r²SCAN-D4, by up to 0.41 eV. The relaxed WCl2⁻ is taken as the quartet in every method.", "ωB97M-V": 2.31, "PBE0-D3(BJ)": 2.66, "r²SCAN-D4": 2.87, "B2GP-PLYP-D3(BJ)": 2.47, "CCSD(T)": 2.31}, {"member": "e⁻ + WCl2Br → WClBr⁻ + Cl (X = Br)", "note": "The quartet of WClBr⁻ lies too close to its sextet to be sure of its spin.", "ωB97M-V": 2.57, "PBE0-D3(BJ)": 2.49, "r²SCAN-D4": 2.62, "B2GP-PLYP-D3(BJ)": 2.65, "CCSD(T)": 2.4}, {"member": "e⁻ + WCl2(NH2) → WCl(NH2)⁻ + Cl (X = NH2, amido)", "ωB97M-V": 3.27, "PBE0-D3(BJ)": 3.56, "r²SCAN-D4": 3.75, "B2GP-PLYP-D3(BJ)": 3.38, "CCSD(T)": 3.19}, {"member": "e⁻ + WCl2(OH) → WCl(OH)⁻ + Cl (X = OH, hydroxo)", "ωB97M-V": 2.99, "PBE0-D3(BJ)": 3.29, "r²SCAN-D4": 3.49, "B2GP-PLYP-D3(BJ)": 3.1, "CCSD(T)": 2.93}], "agreement": {"margin": 0.05, "all methods": {"on_each_member's_sign": {"agree": 6, "disagree": 0}, "on_each_pair's_order": {"agree": 12, "disagree": 2, "too_close_to_tell": 1}}, "PBE0-D3(BJ) against ωB97M-V": {"on_each_member's_sign": {"agree": 6, "disagree": 0}, "on_each_pair's_order": {"agree": 12, "disagree": 2, "too_close_to_tell": 1}, "mean_difference": 0.177, "mean_absolute_difference_as_percent_of_the_mean_size": 8.6, "mean_absolute_difference_in_changes_between_members_as_percent_of_their_mean_size": 48.7}, "r²SCAN-D4 against ωB97M-V": {"on_each_member's_sign": {"agree": 6, "disagree": 0}, "on_each_pair's_order": {"agree": 12, "disagree": 2, "too_close_to_tell": 1}, "mean_difference": 0.352, "mean_absolute_difference_as_percent_of_the_mean_size": 12.6, "mean_absolute_difference_in_changes_between_members_as_percent_of_their_mean_size": 60.4}, "B2GP-PLYP-D3(BJ) against ωB97M-V": {"on_each_member's_sign": {"agree": 6, "disagree": 0}, "on_each_pair's_order": {"agree": 14, "disagree": 0, "too_close_to_tell": 1}, "mean_difference": 0.108, "mean_absolute_difference_as_percent_of_the_mean_size": 3.9, "mean_absolute_difference_in_changes_between_members_as_percent_of_their_mean_size": 8.0}, "CCSD(T) against ωB97M-V": {"on_each_member's_sign": {"agree": 6, "disagree": 0}, "on_each_pair's_order": {"agree": 14, "disagree": 0, "too_close_to_tell": 1}, "mean_difference": -0.0833, "mean_absolute_difference_as_percent_of_the_mean_size": 3.0, "mean_absolute_difference_in_changes_between_members_as_percent_of_their_mean_size": 17.6}}}]}